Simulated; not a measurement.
{"what": "Modifying a surface, as before an etch: added F, on bare Ge(100), with buckled dimers (p(2×2))", "coverage": "10 F atoms in the cell, which is 7.8 per nm², or 5/4 for each (1×1) cell of the unreconstructed face", "series": "The coverage changes, through 2, 4, 6, 8, 10, 12, 16 and 20 in the cell.", "method": "Plane-wave PAW DFT in our DFT code, with a smooth cutoff centred on 570 eV, a Γ-centred 3×3 mesh, a dipole correction, and Gaussian smearing of 0.02 eV, extrapolated to zero. Slabs and gases were relaxed in r²SCAN+rVV10. RPBE, rev-vdW-DF2 and HSE06 are single points on the r²SCAN+rVV10 structures and lattice, and of those only rev-vdW-DF2 has dispersion. The cell keeps the untreated lattice, so a modified layer can be strained. Energies have no zero-point, thermal or spin–orbit terms, and none is a barrier. Each slab's energy had a search for lower electronic states, spin-polarised ones included (a lighter one in HSE06). Each gas is the lowest of a few shapes, in each functional's own lowest spin, which needn't be the measured ground state.", "starting_surface": "Ge₅₆H₁₆, over 128.0 Å². The slab was cut from the bulk crystal, with 7 atomic layers and an H-capped back. The lowest 2 layers and their H are held. The p(2×2) buckling stands in for the real face's closely related c(4×2).", "search": "Basin hopping with short anneals, on the learned potentials PET-MAD-XS and PET-MAD-S (1.6), which have no spin, tried 8,237 structures, with the added atoms on the surface, in its bonds and beneath it. From the lowest, 200 more were tried on another learned potential. The lowest structures on like materials and with other added elements were also tried here, first on a learned potential. The surface's own atoms could move, but none was added or lost. A structure didn't count if a molecule had come off, if two like added atoms had bonded, if one lay among the held atoms, or if it stood over 6 Å above the starting top. DFT calculated 20 of them and relaxed 14, with PET-MAD-S choosing the optimiser's steps. The lowest in this cell needn't be the real surface's form, nor one that it can reach.", "known_errors": "This kind's check against measurements passed for structures, and missed for energies and levels. In r²SCAN+rVV10, 25 bond lengths of adatoms on metals, Si and Ge were off by a mean 1.3% (0.03 Å), and the commonest site was right in all 30 layers, though for I on Ni(100) the lowest structure was a rebuilt one, and not the measured overlayer. It overbound H, O, Cl and I on metals by a mean 12% of the bond to the free atom (0.41 eV in 14 cases, against a mark of 8%), and by 28% in the four with a halogen. On those 14, rev-vdW-DF2 erred by 12% and RPBE by 5%. They take the lowest calculated coverage, which can be below the measured one. In r²SCAN+rVV10, eight changes of a work function, ionisation energy or electron affinity were off by a mean 38% (0.51 eV, against a mark of 25%), and 11 of 12 measured signs were right. The largest error was 87% (2.6 eV), for O on diamond, where the search found a rebuilt layer that the real surface needn't have. No binding energy was checked on a semiconductor. Against nine measured enthalpies of reactions among main-group gases, the bare electronic energies were off by a mean 2% (0.16 eV) in r²SCAN+rVV10, 8% in RPBE, 5% in rev-vdW-DF2 and 2% in HSE06. Against four of tungsten's fluorides, which also lack spin–orbit coupling, r²SCAN+rVV10 overbound by a mean 7% (0.9 eV). Removal energies haven't been checked against measurements, and aren't etch rates. They can jump by several eV between coverages, with how well the hole heals. Of about 1,600 whose remaining atoms another calculation also reached, a fifth were over 10% lower with the rest in its lowest known form. RPBE's removal energies can be far below the others'. In one test each on Si, TiN and HfO₂, relaxing the slabs in RPBE at its own volume raised them by 1, 5 and 19% (up to 0.65 eV), which closed under a fifth of that difference. A second search, twice as hard and from another seed, ended over 0.05 eV a cell above or below the first in 3 of 78 plain overlayers, and in 33 of 76 rebuilt layers. Those 33 differed by a median 3% of the mean reaction energy (0.04 eV), and four by over 10%. On the same structures and one k-point, VASP differed from our DFT code by a mean 0.7% in both 173 reaction energies (0.01 eV) and 100 removal energies (0.03 eV). Lower structures can still have been missed. A rebuilt layer's shift of levels depends on the structure that its search ended in, which all the methods share. In 76 such layers a second search moved it by a mean 22% (0.24 eV) in r²SCAN+rVV10, and by up to 2 eV, with a change of sign. It moved 78 plain overlayers' shifts by a mean 4%, and seven of those by 0.05 to 0.5 eV.", "lowest_structure_in_r²SCAN+rVV10": "Back bonds broken in the cell: 2. Added atoms that lie beneath a neighbour: 0.", "reaction_energies_eV (negative is downhill)": [{"reaction": "1/2 F₂(g) → F(surface)", "mean_from_the_starting_surface": {"r²SCAN+rVV10": -3.69, "RPBE": -3.2, "rev-vdW-DF2": -3.42, "HSE06": -3.55}, "methods_on_its_sign": "they agree", "mean_from_8_to_10_in_the_cell": {"r²SCAN+rVV10": -3.47, "RPBE": -2.87, "rev-vdW-DF2": -3.33, "HSE06": -3.17}}, {"reaction": "F(g) → F(surface)", "mean_from_the_starting_surface": {"r²SCAN+rVV10": -4.56, "RPBE": -4.18, "rev-vdW-DF2": -4.6, "HSE06": -4.32}, "methods_on_its_sign": "they agree"}, {"reaction": "HF(g) → F(surface) + 1/2 H₂(g)", "mean_from_the_starting_surface": {"r²SCAN+rVV10": -0.88, "RPBE": -0.5, "rev-vdW-DF2": -0.71, "HSE06": -0.64}, "methods_on_its_sign": "they agree"}], "taking_off_an_atom": {"about": "The energy to take one atom of the surface into the gas, alone or with ligands from within 5 Å. PET-MAD-S ranked up to 12 unlike atoms that have enough within that reach, mostly with only their own and the nearest others, and DFT relaxed what the easiest of those left behind. That had no further search, so each value is an upper bound on its reaction's energy in this cell. A lone atom was taken from a modified site. Bonds and moves are net changes, since a like atom can drop into the hole. Only these products were tried.", "from_this_surface": [{"leaves_as": "GeF(g)", "its_unpaired_electrons_in_r²SCAN+rVV10": 1, "energy_eV": {"r²SCAN+rVV10": 4.04, "RPBE": 2.75, "rev-vdW-DF2": 3.4, "HSE06": 3.74}, "methods_on_the_sign": "they agree", "bonds_cut": {"Ge–Ge": 2, "Ge–F": 1}, "net_bonds_gained_by_the_rest": {"Ge–F": -1}, "its_ligands": "It had 1 of its 1 ligand already.", "atoms_tried": 12, "largest_move_of_the_rest_Å": 0.67}, {"leaves_as": "GeF₂(g)", "its_unpaired_electrons_in_r²SCAN+rVV10": 0, "energy_eV": {"r²SCAN+rVV10": 2.2, "RPBE": 0.52, "rev-vdW-DF2": 1.29, "HSE06": 1.74}, "methods_on_the_sign": "they agree", "bonds_cut": {"Ge–Ge": 2, "Ge–F": 2}, "net_bonds_gained_by_the_rest": {"Ge–F": 1}, "its_ligands": "It had 2 of its 2 ligands already.", "atoms_tried": 12, "largest_move_of_the_rest_Å": 1.79}, {"leaves_as": "GeF₄(g)", "its_unpaired_electrons_in_r²SCAN+rVV10": 0, "energy_eV": {"r²SCAN+rVV10": 3.25, "RPBE": 1.64, "rev-vdW-DF2": 2.49, "HSE06": 2.74}, "methods_on_the_sign": "they agree", "bonds_cut": {"Ge–Ge": 2, "Ge–F": 3}, "net_bonds_gained_by_the_rest": {"Ge–F": -1}, "its_ligands": "It had 2 of its 4 ligands, and took 2 from other atoms.", "atoms_tried": 12, "largest_move_of_the_rest_Å": 0.94, "with_the_rest_in_its_lowest_known_form": {"about": "Another calculation reached a lower structure of the remaining atoms, from another starting surface on the same held atoms. Getting there from this one may take several hops, which weren't calculated.", "energy_eV": {"r²SCAN+rVV10": 3.07, "RPBE": 1.24, "rev-vdW-DF2": 2.46, "HSE06": 2.32}}}], "from_the_starting_surface": [{"leaves_as": "Ge(g)", "its_unpaired_electrons_in_r²SCAN+rVV10": 2, "energy_eV": {"r²SCAN+rVV10": 5.17, "RPBE": 4.04, "rev-vdW-DF2": 4.58, "HSE06": 4.93}, "methods_on_the_sign": "they agree", "bonds_cut": {"Ge–Ge": 3}, "atoms_tried": 4, "largest_move_of_the_rest_Å": 0.74}]}, "the_modified_layer": {"about": "All in r²SCAN+rVV10, as means over each group. For the surface's own atoms, two numbers are the values before and after the modification. Bonds are judged by distance. A back bond joins two of the starting surface's atoms, other than H and terminal groups, and counts as broken once it's 25% longer or another atom has gone into it. ICOHP (more negative for a stronger covalent bond, and not a bond energy) and the bond order ICOBI come from our DFT code's own, still provisional projection, and compare only between bonds of the same elements. Bader's charges are left out where their basins are in doubt. Löwdin's depend on the projection, and show only trends.", "added_atoms": [{"atoms": "7 F, bonded to 1 Ge", "height_over_those_Å": 1.6, "Bader_charge_e": -0.69, "Löwdin_charge_e": -0.44, "F–Ge": {"length_Å": 1.725, "ICOHP_eV": -7.32, "ICOBI": 0.72}}, {"atoms": "3 F, bonded to 2 Ge", "height_over_those_Å": 0.3, "Bader_charge_e": -0.77, "Löwdin_charge_e": -0.46, "F–Ge": {"length_Å": 1.99, "range_Å": [1.81, 2.21], "ICOHP_eV": -3.86, "ICOBI": 0.36}}], "lowest_and_highest_added_atom_over_the_starting_top_Å": [-0.58, 1.27], "mean_distance_to_the_nearest_like_added_atom_Å": {"F": 2.99}, "the_surface's_atoms": [{"atoms": "3 Ge, bonded to 1 F of the added atoms", "rise_Å": 0.2, "Bader_charge_e": [0.06, 0.73], "change_of_Löwdin_charge_e": 0.51, "back_bonds_an_atom": {"before": 3.0, "kept": 3.0}, "kept_back_bonds": {"to": "Ge", "length_Å": [2.491, 2.484], "ICOHP_eV": [-4.95, -5.01], "ICOBI": [0.913, 0.826]}}, {"atoms": "2 Ge, bonded to 2 F of the added atoms", "rise_Å": -0.11, "Bader_charge_e": [0.07, 1.18], "change_of_Löwdin_charge_e": 0.96, "back_bonds_an_atom": {"before": 3.0, "kept": 2.0, "broken": 1.0}, "kept_back_bonds": {"to": "Ge", "length_Å": [2.484, 2.431], "ICOHP_eV": [-4.96, -5.53], "ICOBI": [0.89, 0.851]}}, {"atoms": "2 Ge, bonded to 3 F of the added atoms", "rise_Å": -0.03, "Bader_charge_e": [0.07, 1.25], "change_of_Löwdin_charge_e": 0.97, "back_bonds_an_atom": {"before": 3.0, "kept": 2.0, "broken": 1.0}, "kept_back_bonds": {"to": "Ge", "length_Å": [2.484, 2.442], "ICOHP_eV": [-4.97, -5.42], "ICOBI": [0.89, 0.838]}}], "broken_back_bonds_in_the_cell": 2}, "levels_eV": {"about": "The edges are the highest filled and lowest empty levels on the mesh, from the vacuum over the top face. The whole slab's are often states of its untreated back. They are a thin slab's, which may be surface states, and aren't the bulk's ionisation energy or electron affinity.", "edges": {"r²SCAN+rVV10": {"before": {"whole_slab": [-4.97, -4.65]}, "after": {"whole_slab": [-6.93, -5.63]}}, "HSE06": {"before": {"whole_slab": [-5.07, -4.41]}, "after": {"whole_slab": [-7.22, -5.55]}}}, "rise_of_the_vacuum_level_over_the_held_atoms'_potential": {"r²SCAN+rVV10": 1.93, "RPBE": 1.9, "rev-vdW-DF2": 1.97, "HSE06": 2.1}}, "other_structures": {"others_that_r²SCAN+rVV10_relaxed_to_within_0.01_to_0.2_eV_a_cell": 2}, "structure": {"about": "Relaxed in r²SCAN+rVV10, in Cartesian Å, and without its 48 deepest atoms.", "cell": [[11.313, 0.0, 0.0], [0.0, 11.313, 0.0], [0.0, 0.0, 29.0]], "added": ["F 2.92 8.35 12.94", "F 5.52 5.77 12.93", "F 8.57 8.41 12.92", "F 11.26 5.70 12.88", "F 5.62 0.05 12.88", "F 10.95 0.40 12.71", "F 8.93 2.41 12.68", "F 7.15 4.18 11.74", "F 1.36 9.95 11.69", "F 4.23 7.07 11.10"], "others": ["Ge 3.18 2.48 11.85", "Ge 4.98 0.68 11.38", "Ge 9.01 7.96 11.30", "Ge 10.79 6.18 11.29", "Ge 2.86 8.48 11.24", "Ge 5.57 5.65 11.22", "Ge 8.34 2.94 11.16", "Ge 0.18 11.24 11.14", "Ge 4.14 4.01 10.08", "Ge 1.65 1.55 10.05", "Ge 4.27 10.05 10.03", "Ge 7.15 7.06 10.00", "Ge 6.92 1.35 10.00", "Ge 9.87 9.84 9.98", "Ge 1.33 7.06 9.98", "Ge 9.94 4.31 9.95", "Ge 2.82 5.58 8.68", "Ge 5.69 8.54 8.66", "Ge 0.08 2.83 8.64", "Ge 8.43 11.29 8.62", "Ge 5.66 2.86 8.53", "Ge 2.80 11.31 8.53", "Ge 0.01 8.51 8.51", "Ge 8.46 5.64 8.50"]}, "run_times": ["r²SCAN+rVV10 relaxation of the starting surface in our DFT code, with other functionals' single points (72 atoms): 644 s on 16 vCPUs (AMD EPYC).", "r²SCAN+rVV10 relaxations of a gas in our DFT code, with other functionals' single points, 8 runs (1 to 5 atoms): 29 to 1,851 s each on 8 vCPUs (AMD EPYC).", "r²SCAN+rVV10 relaxations with the treatment undone, in our DFT code (72 atoms): 218 s on 16 vCPUs (AMD EPYC 9755).", "r²SCAN+rVV10 relaxations of the surfaces that products leave behind, in our DFT code, with other functionals' single points (71 atoms): 2,861 s on 16 vCPUs (AMD EPYC).", "HSE06 single points in our DFT code, from r²SCAN+rVV10's states, 2 runs (71 to 82 atoms): 132 to 152 s each on one H200.", "basin hopping on the learned potentials PET-MAD-XS and PET-MAD-S (1.6), 2 runs (82 atoms): 876 to 1,164 s each on 16 vCPUs (AMD EPYC, Intel Xeon).", "random changes to structures, with no calculation: 6 s on 4 vCPUs (AMD EPYC).", "relaxations with a learned potential, and not DFT, 3 runs (82 atoms): 1 to 40 s each on one shared H100.", "r²SCAN+rVV10 relaxations of a coverage's candidates in our DFT code, with other functionals' single points (82 atoms): 4,188 s on 16 vCPUs (AMD EPYC).", "r²SCAN+rVV10 relaxations of the surfaces that products leave behind, in our DFT code, with other functionals' single points (80 atoms): 10,203 s on 32 vCPUs (AMD EPYC).", "a look for atoms to remove, on the learned potential PET-MAD-S (1.6): 115 s on 32 vCPUs (AMD EPYC 9755)."]}